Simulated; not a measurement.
{"formula": "K2SO4", "space_group": "Pnma", "property": "relaxed structure and ground state", "method": {"name": "revPBE", "program": "dft", "in_general": "The crystal is relaxed with density functional theory in a plane-wave PAW code, using revPBE, a GGA functional, with spin. DFT starts from a learned potential's guess (PET-MAD or PET-OMat) where that lies near the starting structure, and from the starting structure too where the guess goes far. A few collinear magnetic orders are tried wherever a moment survives, and the relaxation keeps the starting symmetry unless such an order lowers it. All this is at 0 K, for perfectly ordered crystals, without zero-point energy, spin–orbit coupling, a Hubbard U or long-range dispersion forces."}, "values": {"volume_Å3_per_atom": 17.79, "density_g_per_cm3": 2.32, "formation_energy_eV_per_atom": -1.735, "band_gap_eV": 5.02, "least_direct_gap_eV": 5.02, "magnetic_order": "none"}, "structure": {"cell": {"a": 7.818, "b": 6.013, "c": 10.596}, "sites": [["K", "4c", -0.0058, 0.25, 0.1982], ["K", "4c", 0.3245, 0.25, 0.921], ["S", "4c", 0.2731, 0.25, 0.5874], ["O", "4c", 0.1901, 0.25, 0.4583], ["O", "4c", 0.4636, 0.25, 0.5745], ["O", "8d", 0.2164, 0.0451, 0.6581]], "relaxed_in": "revPBE", "starting_structure": "a measured one from the Crystallography Open Database", "before_relaxation": {"space_group": "Pnma", "cell": {"a": 7.478, "b": 5.77, "c": 10.071}, "sites": [["K", "4c", 0.0109, 0.25, 0.2045], ["K", "4c", 0.326, 0.25, 0.9106], ["S", "4c", 0.267, 0.25, 0.5801], ["O", "4c", 0.2024, 0.25, 0.4415], ["O", "4c", 0.4632, 0.25, 0.5838], ["O", "8d", 0.1983, 0.0412, 0.6478]]}}, "measured": ["Measured at 296 K: a = 7.478 Å, b = 5.770 Å and c = 10.071 Å (Ojima et al., Acta Crystallographica B, 1995; COD 2101318). The relaxed volume is 14.6% larger. In the measured cell, the relaxed fractional coordinates put every atom within 0.20 Å of its measured place. One K atom's nearest neighbours in the measured crystal include O at 2.78 Å, and in the relaxed one those two lie 3.15 Å apart."], "notes_on_the_results": {"notes": ["Relaxed K₂SO₄: space group Pnma, 28 atoms in the primitive cell, 17.79 Å³ per atom, 2.32 g/cm³", "Neighbours: K1 has 9 O at 2.86 to 3.30 Å. K2 has 10 O at 2.82 to 3.41 Å [1 more O at 3.83 Å]. S has 4 O (1 at 1.50 and 3 at 1.51 Å). O1 has 1 S at 1.51 Å and 5 K at 2.90 to 3.15 Å. O2 has 1 S at 1.50 Å and 4 K (1 at 2.82, 1 at 2.90 and 2 at 3.30 Å). O3 has 1 S at 1.51 Å and 5 K at 2.86 to 3.41 Å. The shortest K–S distance is 3.49 Å and K–K 3.91 Å.", "Formation energy: −1.735 eV per atom, from bcc K (space group Im-3m), orthorhombic S₈ (space group Fddd) and O₂ molecules.", "Magnetism: no moments survive from a start with parallel spins.", "Band gap (revPBE): 5.02 eV, direct, at Γ."]}, "run_times": {"this_calculation": ["revPBE single point, 2 runs (28 atoms): 12 s (72 k-points) and 26 s (24 k-points, spin-polarised) on 4 vCPUs (AMD EPYC).", "revPBE relaxation (28 atoms, 24 k-points, 15 steps): 1.9 min on 4 vCPUs (AMD EPYC).", "revPBE single point with band energies (28 atoms, 24 k-points, bands at 57 k-points): 21 s on 16 vCPUs (Intel Xeon).", "revPBE single point with band energies (28 atoms, 24 k-points, bands at 4 k-points): 23 s on 4 vCPUs (Intel Xeon).", "Together these used 17 vCPU-minutes."]}}